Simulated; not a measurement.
{"formula": "C8H8Cl4N4Zn", "space_group": "Cmcm", "property": "Bader charges", "method": {"name": "r²SCAN+rVV10, with Bader's analysis of the density", "program": "our DFT code", "known_error": "In our tests on over 100 crystals, our DFT code's and VASP's mean charges of an element differed by 0.01 e in the median, and by about 0.3 e at most, in perchlorates, where our DFT code's match a calculation with all the electrons."}, "notes": ["Sites are numbered by element in the order of the structure's list, and are given only where an element's atoms differ by 0.05 e or more.", "A Bader charge is not an oxidation state: in a salt it's usually smaller, and in an alloy it also counts how the atoms share the space.", "Our own script averages the atoms' charges, and gives any maximum of the density on a bond between two like atoms of a non-metal or metalloid to those atoms.", "The remaining notes are on the crystal's structure and ground state.", "In a crystal of molecules, the gap in r²SCAN+rVV10 was typically 35 to 45% narrower than by G₀W₀ in our tests."], "structure": {"cell": {"a": 8.635, "b": 9.153, "c": 14.969}, "sites": [["Zn", "4c", 0, 0.2007, 0.25], ["C", "8e", 0.1703, 0, 0], ["C", "8f", 0, 0.2823, 0.6314], ["C", "16h", 0.082, 0.099, 0.5477], ["N", "16h", 0.1257, 0.2155, 0.6007], ["H", "8e", 0.2955, 0, 0], ["H", "8f", 0, 0.3785, 0.6728], ["H", "16h", 0.2365, 0.2404, 0.619], ["Cl", "8f", 0, 0.3358, 0.1211], ["Cl", "8g", 0.2153, 0.0628, 0.25]], "relaxed_in": "r²SCAN+rVV10", "starting_structure": "a measured one from the Crystallography Open Database"}, "values": {"mean_charges_e": {"Zn": 1.16, "C": 0.53, "N": -1.35, "H": 0.35, "Cl": -0.7}, "charges_of_unlike_sites_e": {"C1": 0.09, "C2": 1.16, "C3": 0.44, "H1": 0.13, "H2": 0.22, "H3": 0.52}, "mean_basin_volumes_Å3": {"Zn": 12.2, "C": 9.0, "N": 13.7, "H": 3.9, "Cl": 31.6}}, "ground_state": {"method": "r²SCAN+rVV10", "program": "our DFT code", "energy_above_hull_meV_per_atom": 122, "magnetic_order": "none"}, "run_times": {"this_property": ["Our DFT code, r²SCAN+rVV10 single point with Bader charges (50 atoms, 72 k-points): 36 s on 16 vCPUs (Intel Xeon)."]}}